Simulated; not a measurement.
{"formula": "Li5AmO6", "space_group": "C2/m", "property": "orbital make-up of the electronic states", "method": {"name": "r²SCAN, with Löwdin's projections of the states", "program": "our DFT code", "known_error": "In our tests on 61 crystals, our DFT code and VASP agreed within 0.05 eV on a centre and 1 point on a share nine times in ten, but another choice of orbitals often changes a share by 10 to 60% of itself, and typically moves a centre by 0.1 eV, or by 0.3 for an early metal's d and 0.7 for a metal's p."}, "notes": ["Our DFT code projects the states on free atoms' orbitals, made orthogonal by Löwdin's method, and our own script averages over energy, so counts and shares are approximate.", "A shell's centre is the mean energy of the middle 80% of its filled states, over all its element's atoms, and its marks are the means around their 10% and 90% points. Its count includes its share of the bonds, so a formally empty shell has one too.", "What a shell has below the lowest energy that is counted, as in the 2s bands of N, O and F, is left out, so its count can be short.", "Energies are from the valence-band top, and states are counted down to −12 eV. A shell may have gaps between its marks, so its centre is a mean and needn't be a level. Weight in a distant band can pull a mark far out, and the centre too.", "In reality the 5f states of Am are much changed by spin–orbit coupling and by correlation, which are left out, so their figures are only a rough guide.", "The shares of the highest filled and the lowest empty state are means over any states that are degenerate with them. Those within 0.3 eV can differ, since a flatter band nearby can outweigh that state.", "The rest of the states lies in shells that aren't named, such as most elements' outer s, or in no orbital, as between the atoms. Most metals' empty p shells aren't projected on, so their neighbours' counts and shares take in part of that weight.", "The d shell of Am is wide enough to take in part of the neighbours' states, so its weight in the filled states can be too high.", "The remaining notes are on the crystal's structure and ground state.", "Nearly all the compounds of Am from which the hull is built are copies of like elements' compounds, so a missing competing phase is likelier than usual.", "A partly filled 5f shell has several states in r²SCAN, and a calculation can end in one that is up to 0.1 eV per atom above the lowest, with another gap and another ranking of the magnetic orders. In our tests against measurement, r²SCAN bound trivalent americium too weakly, by about 0.8 eV for each Am atom, and tetravalent by 0.4. So it can make americium divalent where it really isn't.", "r²SCAN puts the filled 5f levels of americium too high and the empty ones too low, so the real gap may be much wider than r²SCAN's, as it was by 1.5 to 2 eV in our tests of three dioxides.", "r²SCAN can choose the wrong magnetic order, or give one to a crystal that really has none."], "caution": "The crystal's structure or ground state is in some doubt; see the notes after the results.", "values": {"filled_shells": {"Am 6d": {"electrons_per_atom": 1.7, "centre_eV": -4.18, "lower_mark_eV": -4.8, "upper_mark_eV": -3.0}, "Am 5f": {"electrons_per_atom": 5.8, "centre_eV": -2.46, "lower_mark_eV": -3.9, "upper_mark_eV": -0.7}, "O 2p": {"electrons_per_atom": 4.8, "centre_eV": -2.73, "lower_mark_eV": -4.5, "upper_mark_eV": -1.1}}, "shares_within_0.3_eV_of_the_valence_band_top_percent": {"Am 5f": 53, "O 2p": 44, "the rest": 3}, "shares_within_0.3_eV_of_the_conduction_band_bottom_percent": {"Am 5f": 67, "O 2p": 30, "the rest": 3}, "shares_of_the_highest_filled_state_percent": {"O 2p": 51, "Am 5f": 46, "the rest": 3}, "shares_of_the_lowest_empty_state_percent": {"Am 5f": 72, "O 2p": 23, "the rest": 4}, "other_spins_edge_below_the_valence_band_top_eV": 0.6, "other_spins_edge_above_the_conduction_band_bottom_eV": 1.17, "top_and_bottom_have_opposite_spins": false}, "structure": {"cell": {"a": 5.114, "b": 9.109, "c": 5.075, "beta": 108.06}, "sites": [["Li", "2a", 0, 0, 0], ["Li", "4g", 0, 0.3111, 0], ["Li", "4h", 0, 0.1731, 0.5], ["Am", "2d", 0, 0.5, 0.5], ["O", "4i", 0.2635, 0, 0.7282], ["O", "8j", 0.2391, 0.3421, 0.7442]], "relaxed_in": "r²SCAN", "starting_structure": "a guess, made by putting other elements into another crystal's structure, with its cell estimated from like compounds, by learned potentials and a fit to DFT's volumes"}, "ground_state": {"method": "r²SCAN", "program": "our DFT code", "energy_above_hull_meV_per_atom": 9, "magnetic_order": "ferromagnetic", "kind_of_order_is_decided_in_this_method": false}, "notes_on_the_results": {"notes": ["The remaining notes are on the crystal's structure and ground state.", "The ground state's moments on americium are the spins alone, without the orbital moments that spin–orbit coupling brings. The real moments on americium, and their order, may be quite different, or they may vanish.", "The magnetic order is undecided, since the lowest states are too close to rank with confidence.", "The gap depends on the order: in r²SCAN and on the same k-points, another state, with opposed spins and no net moment, has a gap that is 0.20 eV wider.", "Spin–orbit coupling takes the ground state's largest spin moment from 2.28 to 0.21 μB."]}, "run_times": {"this_property": ["Our DFT code, r²SCAN single point with density of states (12 atoms, 294 k-points, 2,028-point k-mesh for the density of states, spin-polarised): 45 s on 16 vCPUs (Intel Xeon)."]}}